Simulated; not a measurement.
{"formula": "HoInTe2", "space_group": "R-3m", "property": "electric field gradients and quadrupole couplings", "method": {"name": "r²SCAN+rVV10", "program": "our DFT code", "known_error": "These runs use's own PAW data, which differ from the ground state's."}, "notes": ["The gradients are for atoms at rest. Vzz is the tensor's principal value of largest size. A coupling is the size of eQVzz/h, for the isotope's tabulated quadrupole moment Q (Stone, IAEA, INDC(NDS)-0833, 2021).", "Spin–orbit coupling is left out, which can move the gradients at and beside In and Te. In our tests it moved some heavy elements' by next to nothing, and Bi's in Bi₂Se₃ by over half.", "In our tests on five metals of lanthanides with 4f in the core, each relaxed in both codes, our DFT code's and VASP's gradients at atoms other than the lanthanide and Pt differed by up to a quarter, and small ones and their asymmetries by more.", "Any hyperfine field from the 4f moments of Ho is left out.", "The remaining notes are on the crystal's structure and ground state.", "Ho is calculated as trivalent, with its 4f electrons held in the core, so their moment and levels are left out. Its PAW file is pslibrary's, regenerated with an added f projector that was set by agreement with VASP.", "The ground state's values with spin–orbit coupling are our DFT code's without it, plus the changes that VASP finds in r²SCAN, since our DFT code can't add it with our PAW files that hold 4f electrons in the core."], "caution": "Some of these results are doubtful; see the notes after them.", "values": {"sites": {"Ho": {"Vzz_1e21_V_per_m2": null}, "In": {"Vzz_1e21_V_per_m2": -0.96, "asymmetry": 0.0, "Vzz_axis": "along c", "isotope": "115In", "quadrupole_coupling_size_MHz": 18.0, "highest_NQR_line_MHz": 2.99}, "Te": {"Vzz_1e21_V_per_m2": 5.04, "asymmetry": 0.0}}}, "structure": {"cell": {"a": 4.347, "c": 24.078}, "sites": [["Ho", "3a", 0, 0, 0], ["In", "3b", 0, 0, 0.5], ["Te", "6c", 0, 0, 0.2601]], "relaxed_in": "r²SCAN+rVV10", "starting_structure": "a calculated one, made by putting other elements into a structure from the Materials Project or the Crystallography Open Database and relaxing it with the learned potential PET-OMat"}, "ground_state": {"method": "r²SCAN+rVV10", "program": "our DFT code", "energy_above_hull_meV_per_atom": 21, "magnetic_order_without_4f_moments": "none"}, "notes_on_the_results": {"notes": ["In 10²¹ V/m², Vzz comes out as −1.42 (asymmetry 0.00) at Ho. That isn't given as a value, since the 4f electrons are frozen as a round shell, which leaves out their own gradient.", "By Löwdin's projections in our DFT code, In's p orbital along the axis of Vzz holds 0.39 electrons, and the two across it 0.35 each on average. These counts move charge from anions to cations, so they compare only between sites with like neighbours, and to about 0.03 electron. In our tests an imbalance of under 0.2 electron followed the gradient poorly.", "At Te, a coarser mesh of k-points may change the gradient by up to a quarter, or by 0.04 × 10²¹ V/m² where it is small.", "The remaining notes are on the crystal's structure and ground state.", "The ground state's bands, in r²SCAN+rVV10, touch or overlap only slightly, and that functional can close a real gap."]}, "run_times": {"this_property": ["Our DFT code, r²SCAN+rVV10 single point with electric field gradients (4 atoms, 8,788 k-points): 65 s on 4 vCPUs (Intel Xeon).", "Our DFT code, r²SCAN+rVV10 single point with electric field gradients on a coarser k-mesh as a check (4 atoms, 3,200 k-points): 13 s on 4 vCPUs (AMD EPYC).", "Our DFT code, r²SCAN+rVV10 single point (4 atoms, 1,728 k-points): 15 s on 4 vCPUs (AMD EPYC).", "Together these used 6.2 vCPU-minutes."]}}